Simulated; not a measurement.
{"formula": "NaIn2NpCl6", "space_group": "C2/m", "property": "effective masses", "method": {"name": "r²SCAN+rVV10 without spin–orbit coupling or phonons, as the bare bands' conductivity masses, averaged over each edge's carriers at 300 K", "program": "The DFT code and BoltzTraP2 26.3.1"}, "notes": ["A carrier's mass is the harmonic mean over directions.", "The distance to the next band is the least at one k-point, among the states within 0.1 eV of the edge.", "A density-of-states mass is that of one band with both spins which would hold as many carriers.", "The moments are held in their order, which a real crystal may have lost at 300 K. Another order, even of nearly the same energy, can halve or double a heavy mass.", "Values are capped at 50 mₑ. A heavier mass is only rough, and the interpolation's noise can make it far too light.", "In reality an actinide's 5f bands are much changed by spin–orbit coupling and by correlation, which are left out, so the figures for any edge that is made of them are only a rough guide.", "Coordinates of k are in the reciprocal axes of the conventional cell.", "The remaining notes are on the crystal's structure and ground state.", "A partly filled 5f shell has several states in r²SCAN, and a calculation can end in one that is up to 0.1 eV per atom above the lowest, with another gap and another ranking of the magnetic orders.", "The ground state's moments on neptunium are the spins alone, without the orbital moments that spin–orbit coupling brings. The real moments on neptunium, and their order, may be quite different, or they may vanish.", "r²SCAN puts the filled 5f levels of neptunium too high and the empty ones too low, so the real gap may be much wider than r²SCAN's, as it was by 1.5 to 2 eV in our tests of three dioxides.", "With spin–orbit coupling a gap in r²SCAN+rVV10 is usually too narrow, so it needn't be nearer the real one than the gap without.", "r²SCAN+rVV10 can choose the wrong magnetic order, or give one to a crystal that really has none."], "caution": "Some of these results are doubtful; see the notes after them.", "structure": {"cell": {"a": 12.882, "b": 7.393, "c": 7.662, "beta": 126.4}, "sites": [["Na", "2a", 0, 0, 0], ["In", "4i", 0.2532, 0, 0.7806], ["Np", "2d", 0, 0.5, 0.5], ["Cl", "4i", 0.2496, 0, 0.3545], ["Cl", "8j", 0.063, 0.245, 0.8073]], "relaxed_in": "r²SCAN+rVV10", "starting_structure": "a calculated one from the Alexandria database"}, "values": {"electron_mass_mₑ": 1.8, "electron_masses_by_direction_mₑ": {"at 7° from a": 1.0, "along b": 1.8, "at 7° from the normal to the ab plane": 5.4}, "electron_density_of_states_mass_mₑ": 1.6, "effective_density_of_conduction_states_at_300_K_per_cm3": 5.1e+19, "conduction_bottom_at": "zone-boundary point k = (1, 0, 0)", "distance_to_the_next_conduction_band_of_its_spin_eV": 0.06, "distance_to_the_conduction_bottom_of_the_other_spin_eV": 0.03, "hole_mass_mₑ": 35, "hole_masses_by_direction_mₑ": {"along b": 22, "at 7° from [10−1]": 38, "at 26° from the normal to the ab plane": "over 50"}, "hole_density_of_states_mass_mₑ": 13, "effective_density_of_valence_states_at_300_K_per_cm3": 1.2e+21, "valence_top_at": "Γ", "distance_to_the_next_valence_band_of_its_spin_eV": 0.0, "distance_to_the_valence_top_of_the_other_spin_eV": 1.64}, "ground_state": {"method": "r²SCAN+rVV10", "program": "dft", "energy_above_hull_meV_per_atom": 66, "magnetic_order": "ferromagnetic", "kind_of_order_is_decided_in_this_method": false}, "notes_on_the_results": {"notes": ["Holes, whose edge lies at Γ: 22.4 mₑ along b, 37.8 at 7° from [10−1] and 65 at 26° from the normal to the ab plane, with a harmonic mean of 34.6. Their density-of-states mass, that of one band with both spins which would hold as many carriers as all their valleys do, is 13.1 mₑ. At the edge's own wavevector, the next band of its spin lies 0.05 eV lower. Among the states within 0.1 eV of the edge, that vertical distance falls to zero. The other spin's edge lies about 1.64 eV lower.", "The gap of these bands, 1.71 eV, is well under HSE06's, 2.91, so their edges may be other states than the real ones, or have other shapes.", "The remaining notes are on the crystal's structure and ground state.", "The magnetic order is undecided, since the lowest states are too close to rank with confidence.", "The magnetic order is in doubt, since the runs that ranked the orders may have filled the orbitals differently."], "on_the_method": {"known_error": "We have no test on magnets or on bands as narrow as its holes', whose masses depend strongly on the functional, and whose real carriers often hop as small polarons."}}, "run_times": {"this_property": ["r²SCAN+rVV10 single point with band energies, 6 runs (10 atoms, 5×5×5 k-mesh, spin-polarised): from 27 s (bands at 57 k-points) to 3.7 min (bands at 320 k-points) on 16 vCPUs, summing to 8.7 min.", "BoltzTraP2, band interpolation and Boltzmann transport (10 atoms, 9 bands, 581 irreducible k-points): 25 s on 4 vCPUs (Intel Xeon).", "Together these used 2.4 vCPU-hours."]}}